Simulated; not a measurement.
{"formula": "Hg2IBr", "space_group": "I4mm", "property": "orbital make-up of the electronic states", "method": {"name": "r²SCAN+rVV10, with Löwdin's projections of the states", "program": "our DFT code", "known_error": "In our tests on 61 crystals, our DFT code and VASP agreed within 0.05 eV on a centre and 1 point on a share nine times in ten, but another choice of orbitals often changes a share by 10 to 60% of itself, and typically moves a centre by 0.1 eV, or by 0.3 for an early metal's d and 0.7 for a metal's p."}, "notes": ["Our DFT code projects the states on free atoms' orbitals, made orthogonal by Löwdin's method, and our own script averages over energy, so counts and shares are approximate.", "A shell's centre is the mean energy of the middle 80% of its filled states, over all its element's atoms, and its marks are the means around their 10% and 90% points. Its count includes its share of the bonds, so a formally empty shell has one too.", "Energies are from the valence-band top, and states are counted down to −17 eV. A shell may have gaps between its marks, so its centre is a mean and needn't be a level. Weight in a distant band can pull a mark far out, and the centre too.", "The shares of the highest filled and the lowest empty state are means over any states that are degenerate with them. Those within 0.3 eV can differ, since a flatter band nearby can outweigh that state.", "These states are calculated without spin–orbit coupling, which would split Br 4p, Hg 5d and I 5p.", "The remaining notes are on the crystal's structure and ground state.", "With spin–orbit coupling a gap in r²SCAN+rVV10 is usually too narrow, so it needn't be nearer the real one than the gap without."], "caution": "Some of these results are doubtful; see the notes after them.", "values": {"filled_shells": {"Hg 5d": {"electrons_per_atom": 10.0, "centre_eV": -5.78, "lower_mark_eV": -6.8, "upper_mark_eV": -5.2}, "I 5p": {"electrons_per_atom": 5.5, "centre_eV": -1.73, "lower_mark_eV": -4.4, "upper_mark_eV": -0.4}, "Br 4p": {"electrons_per_atom": 5.6, "centre_eV": -1.97, "lower_mark_eV": -4.3, "upper_mark_eV": -0.8}}, "shares_within_0.3_eV_of_the_valence_band_top_percent": {"I 5p": 57, "Br 4p": 11, "Hg 5d": 4, "the rest": 28}, "shares_within_0.3_eV_of_the_conduction_band_bottom_percent": {"I 5p": 15, "Br 4p": 11, "Hg 5d": 4, "the rest": 70}, "shares_of_the_highest_filled_state_percent": {"I 5p": 56, "Br 4p": 10, "Hg 5d": 5, "the rest": 29}, "shares_of_the_lowest_empty_state_percent": {"I 5p": 15, "Br 4p": 10, "Hg 5d": 5, "the rest": 70}}, "structure": {"cell": {"a": 4.766, "c": 11.489}, "sites": [["Hg", "2a", 0, 0, 0], ["Hg", "2a", 0, 0, 0.2259], ["I", "2a", 0, 0, 0.4644], ["Br", "2a", 0, 0, 0.7732]], "relaxed_in": "r²SCAN+rVV10", "starting_structure": "a calculated one from the Open Quantum Materials Database"}, "ground_state": {"method": "r²SCAN+rVV10", "program": "our DFT code", "energy_above_hull_meV_per_atom": 4, "magnetic_order": "none"}, "notes_on_the_results": {"notes": ["The rest of the states lies in shells that aren't named, such as most elements' outer s, or in no orbital, as between the atoms. At the conduction-band bottom it is so large that the named shells are a poor description. Most metals' empty p shells aren't projected on, so their neighbours' counts and shares take in part of that weight.", "The remaining notes are on the crystal's structure and ground state.", "In our tests on crystals of molecules, so narrow a gap in r²SCAN+rVV10 was typically 25 to 40% narrower than HSE06's, which may itself be too narrow."]}, "run_times": {"this_property": ["Our DFT code, r²SCAN+rVV10 single point with density of states (4 atoms, 6×6×6 k-mesh, 13×13×13 k-mesh for the density of states): 6 s on 16 vCPUs (AMD EPYC)."]}}